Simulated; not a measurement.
{"material": "amorphous SiO₂/largely crystalline HfO₂ with an oxide layer of 75% Ga and 25% Te", "family": "dipole layers between amorphous silica and largely crystalline hafnia", "design": {"dopant": "Te", "codopant": "Ga", "share": 75}, "added_cations_1e14_per_cm2": {"Ga": 5.44, "Te": 1.81}, "method": "Learned potentials made this structure. NEP89 quenched the two films, and PET-MAD relaxed them, and then, with every mass set to 25 u, melted the middle of the stack at 5000 K, held it at 3200 K for 4.5 ps, cooled it to 1400 K in 9 ps and then to 100 K, and relaxed it. r²SCAN at 500 eV (PAW, Γ point, dipole correction) then relaxed it for up to 12 steps, towards 0.12 eV/Å. Atoms tagged 0 stayed where the potentials put them, and those tagged 2 moved as one body. The undoped stacks' and crystalline oxides' values were calculated beforehand in the DFT code, with the same PAW files. A threshold shift is the vacuum step of a blank, which is the same stack with a layer of HfO₂, less this stack's.", "check_against_measurements": "This method missed its check: for six elements, differences between mean shifts were 0.32 V off, where 0.25 was allowed and predicting no change gives 0.44. That supports a large change's direction, and not its size. The other quantities are unchecked. No measured shift was compared for Ga. No measured shift was compared for Te.", "limits": "There is no silicon channel, gate metal or fixed charge, and the layer was put at the interface by hand. The potentials have no explicit long-range electrostatics. PET-MAD's energies favour large dipoles more than r²SCAN's do, so it probably exaggerates differences between layers. The slab's free faces can set its gap. The melt's height is fixed by an assumed volume for each oxide, which the added thickness mostly repeats.", "note": "This is one small glass. Its step scatters from glass to glass by 0.6 to 1.2 V, depending on the layer, so only the mean of many is a prediction. A state's shares are as the DFT code divides it among the atoms, and another division would give other shares.", "zero_of_the_shifts": "The blank only adds HfO₂ to HfO₂, which should shift nothing, yet its vacuum step lies 0.26 ± 0.05 V from that of the stack with no layer, for an unknown cause. So the zero of these shifts is unsure by about that much, and those from the blank were mostly more negative than the measured ones. This layer's mean shift is negative from the blank and positive from the stack with no layer, so the calculation doesn't show which way it moves a threshold.", "threshold_shift_of_all_cells_V": {"mean": -0.071, "standard_error": 0.067, "cells": 128, "mean_from_the_stack_with_no_layer": 0.193}, "r2SCAN": {"vacuum_step_hafnia_less_silica_eV": -0.208, "slab_gap_eV": 3.458, "highest_filled_state_shares": {"Si": 0.0, "O": 0.95, "Hf": 0.05, "Te": 0.0, "Ga": 0.0}, "lowest_empty_state_shares": {"Si": 0.01, "O": 0.46, "Hf": 0.07, "Te": 0.34, "Ga": 0.11}, "threshold_shift_V": -1.813, "largest_force_left_eV_per_angstrom": 0.275, "dopants": {"Ga": {"effective_coordination_number": 3.97, "oxygen_bond_angstrom": 1.855, "share_of_its_oxygens_on_Si": 0.23, "share_of_its_oxygens_on_Hf": 0.73}, "Te": {"effective_coordination_number": 3.45, "oxygen_bond_angstrom": 1.922, "share_of_its_oxygens_on_Si": 0.14, "share_of_its_oxygens_on_Hf": 0.71}}, "Si_O_Si_bridges": 45, "oxygens_on_one_Si": 7, "O_O_bonds": 0}, "structure_from_the_learned_potentials": {"cell_angstrom": [10.5, 10.5, 29.0], "elements": "Si O O Si O O Si O O O O O O O O O O O Si Si O Si O O O O Si Si O O Si O O Si Si O Si O Si Si O O O O Si Si O O O O O O O Si Si O O O Si Si Si O O Si O O O Si O O O Si O Hf Hf O Hf O O O Hf O O Hf O O O O O O Hf Hf Hf O O O O Hf O Hf Hf O O Hf Hf O O Hf O Hf Hf O Hf O Hf O Hf O O O O O Hf O O Hf O O O Hf O O O O O O O O O O O Hf O Hf O O O Te O Ga O O Ga O O Ga O Ga Ga O Ga O O O Te", "tags": "110110010111001001101111011001000100010100000111100100100011011010001010111222122112212221121211222211121221122221121111221122121121211221221112111111111111111111111", "positions_angstrom": [[5.494, 9.156, 10.865], [3.721, 6.687, 9.789], [6.627, 9.704, 5.427], [8.492, 4.683, 11.241], [8.806, 6.215, 11.701], [6.718, 4.893, 7.62], [4.509, 2.993, 8.334], [5.888, 2.92, 9.199], [7.6, 8.615, 7.718], [9.334, 0.657, 11.93], [5.047, 5.436, 11.811], [8.534, 8.736, 12.358], [5.556, 5.339, 5.283], [1.045, 4.351, 5.944], [4.411, 9.93, 9.932], [8.348, 3.036, 8.284], [1.243, 9.675, 5.558], [7.44, 4.912, 10.046], [1.359, 6.014, 11.371], [0.204, 8.68, 6.334], [4.687, 8.141, 11.822], [8.182, 10.091, 11.515], [1.462, 0.229, 12.584], [0.953, 7.184, 10.295], [4.457, 6.346, 7.403], [8.222, 10.034, 9.896], [4.12, 6.666, 11.372], [7.862, 9.688, 6.503], [9.864, 2.401, 6.247], [1.527, 4.602, 10.537], [4.021, 10.445, 8.443], [7.293, 3.114, 5.835], [2.915, 6.08, 5.31], [0.628, 3.354, 9.928], [3.371, 5.82, 8.466], [4.822, 3.277, 6.754], [7.117, 3.914, 8.864], [7.686, 3.984, 12.461], [1.555, 5.878, 6.2], [8.49, 7.229, 12.906], [3.652, 4.265, 8.883], [3.831, 10.454, 5.323], [1.917, 5.953, 7.781], [3.85, 1.557, 8.533], [6.113, 4.17, 6.282], [0.435, 0.52, 11.4], [6.482, 8.154, 10.032], [0.502, 5.754, 12.732], [6.51, 10.191, 11.716], [1.891, 1.73, 6.176], [5.171, 9.845, 7.462], [0.865, 1.896, 10.62], [8.015, 0.734, 6.992], [0.844, 2.901, 6.68], [0.248, 5.778, 14.344], [9.223, 9.119, 5.825], [2.683, 10.059, 7.608], [0.941, 3.118, 8.294], [0.156, 8.393, 9.515], [7.842, 8.576, 9.267], [2.395, 0.167, 6.121], [2.711, 6.482, 12.114], [8.472, 1.239, 15.855], [8.362, 2.306, 6.813], [0.434, 9.74, 10.381], [4.749, 7.971, 5.404], [0.517, 7.113, 5.942], [4.431, 6.442, 5.789], [9.167, 7.721, 9.552], [0.293, 8.938, 7.941], [9.683, 3.838, 10.551], [5.069, 9.499, 5.862], [0.192, 7.351, 19.947], [4.282, 2.296, 19.571], [8.942, 4.281, 18.368], [3.721, 9.206, 21.897], [4.839, 7.457, 22.186], [6.204, 0.454, 23.658], [9.512, 4.704, 14.742], [3.72, 5.711, 21.898], [4.836, 0.456, 22.184], [9.224, 6.018, 17.162], [6.88, 10.084, 18.134], [7.502, 9.2, 23.287], [3.721, 2.208, 21.896], [0.578, 2.386, 14.268], [8.972, 5.703, 21.898], [6.248, 2.2, 21.7], [8.646, 0.45, 23.709], [0.976, 0.372, 17.774], [5.783, 5.822, 19.504], [2.254, 9.204, 23.291], [5.482, 3.742, 16.446], [3.397, 3.958, 23.71], [7.756, 3.89, 16.596], [2.455, 2.349, 18.993], [8.646, 3.949, 23.708], [4.836, 3.959, 22.184], [8.651, 7.452, 23.715], [7.499, 2.2, 23.284], [2.669, 5.759, 16.412], [4.501, 9.188, 17.275], [2.563, 9.191, 15.1], [2.251, 2.207, 23.286], [7.324, 1.354, 17.484], [0.955, 3.957, 23.66], [8.973, 9.2, 21.897], [0.891, 9.227, 19.432], [10.453, 4.122, 19.794], [10.09, 7.452, 22.189], [10.086, 3.952, 22.185], [1.002, 9.195, 21.707], [7.502, 5.701, 23.287], [1.53, 8.228, 17.562], [4.973, 9.122, 19.269], [3.403, 7.459, 23.717], [0.517, 1.959, 18.933], [4.481, 7.358, 20.104], [0.923, 6.716, 15.572], [6.582, 7.686, 19.011], [6.25, 9.198, 21.703], [6.209, 7.452, 23.66], [2.535, 9.859, 16.951], [8.688, 2.229, 18.641], [6.205, 3.955, 23.658], [2.251, 5.707, 23.29], [4.93, 0.48, 20.067], [0.998, 2.2, 21.702], [4.727, 4.118, 20.116], [9.635, 2.786, 15.538], [6.249, 5.702, 21.702], [3.505, 3.825, 15.979], [0.999, 5.701, 21.704], [2.847, 9.579, 19.187], [5.199, 5.25, 17.644], [3.397, 0.458, 23.708], [8.971, 2.199, 21.894], [7.104, 6.71, 13.601], [0.96, 7.451, 23.665], [0.956, 0.456, 23.659], [2.62, 1.266, 15.417], [7.872, 5.836, 15.518], [2.014, 5.592, 18.264], [10.087, 0.451, 22.185], [4.072, 6.859, 15.697], [5.752, 1.684, 15.719], [6.19, 4.718, 14.803], [5.999, 0.673, 14.089], [1.608, 4.728, 14.832], [1.057, 5.702, 19.794], [9.422, 7.026, 14.256], [5.636, 2.433, 18.064], [5.282, 8.17, 15.907], [10.394, 0.386, 20.064], [4.289, 0.707, 13.289], [2.661, 10.489, 13.894], [0.085, 3.144, 17.183], [6.307, 5.083, 12.991], [10.461, 7.433, 17.02], [9.498, 8.772, 17.806], [7.738, 8.445, 17.862], [7.027, 7.513, 16.325], [5.923, 9.426, 14.715], [7.551, 4.985, 19.409], [2.417, 2.936, 14.441]]}, "structure_after_r2SCAN": {"cell_angstrom": [10.5, 10.5, 29.0], "elements": "Si O O Si O O Si O O O O O O O O O O O Si Si O Si O O O O Si Si O O Si O O Si Si O Si O Si Si O O O O Si Si O O O O O O O Si Si O O O Si Si Si O O Si O O O Si O O O Si O Hf Hf O Hf O O O Hf O O Hf O O O O O O Hf Hf Hf O O O O Hf O Hf Hf O O Hf Hf O O Hf O Hf Hf O Hf O Hf O Hf O O O O O Hf O O Hf O O O Hf O O O O O O O O O O O Hf O Hf O O O Te O Ga O O Ga O O Ga O Ga Ga O Ga O O O Te", "tags": "110110010111001001101111011001000100010100000111100100100011011010001010111222122112212221121211222211121221122221121111221122121121211221221112111111111111111111111", "positions_angstrom": [[5.468, 9.171, 10.866], [3.646, 6.761, 9.744], [6.627, 9.704, 5.427], [8.474, 4.688, 11.234], [8.8, 6.225, 11.652], [6.718, 4.893, 7.62], [4.509, 2.993, 8.334], [5.89, 2.919, 9.192], [7.6, 8.615, 7.718], [9.273, 0.727, 11.87], [5.054, 5.46, 11.577], [8.492, 8.786, 12.207], [5.556, 5.339, 5.283], [1.045, 4.351, 5.944], [4.381, 9.928, 9.927], [8.348, 3.036, 8.284], [1.243, 9.675, 5.558], [7.453, 4.929, 10.016], [1.318, 6.047, 11.385], [0.204, 8.68, 6.334], [4.637, 8.161, 11.806], [8.121, 10.17, 11.446], [1.374, 0.251, 12.591], [0.942, 7.232, 10.312], [4.457, 6.346, 7.403], [8.155, 10.106, 9.827], [4.079, 6.694, 11.312], [7.862, 9.688, 6.503], [9.864, 2.401, 6.247], [1.473, 4.64, 10.531], [4.021, 10.445, 8.443], [7.293, 3.114, 5.835], [2.915, 6.08, 5.31], [0.606, 3.373, 9.926], [3.371, 5.82, 8.466], [4.822, 3.277, 6.754], [7.117, 3.914, 8.864], [7.618, 3.993, 12.419], [1.555, 5.878, 6.2], [8.397, 7.296, 12.78], [3.652, 4.265, 8.883], [3.831, 10.454, 5.323], [1.917, 5.953, 7.781], [3.85, 1.557, 8.533], [6.113, 4.17, 6.282], [0.38, 0.562, 11.386], [6.466, 8.176, 10.037], [0.455, 5.843, 12.743], [6.458, 10.247, 11.678], [1.891, 1.73, 6.176], [5.171, 9.845, 7.462], [0.863, 1.922, 10.615], [8.015, 0.734, 6.992], [0.844, 2.901, 6.68], [0.032, 5.897, 14.326], [9.223, 9.119, 5.825], [2.683, 10.059, 7.608], [0.941, 3.118, 8.294], [0.142, 8.424, 9.522], [7.82, 8.612, 9.268], [2.395, 0.167, 6.121], [2.708, 6.443, 12.102], [8.118, 1.458, 15.748], [8.362, 2.306, 6.813], [0.389, 9.788, 10.363], [4.749, 7.971, 5.404], [0.517, 7.113, 5.942], [4.431, 6.442, 5.789], [9.149, 7.774, 9.568], [0.293, 8.938, 7.941], [9.656, 3.816, 10.564], [5.069, 9.499, 5.862], [-0.191, 7.699, 19.738], [3.935, 2.594, 19.42], [8.564, 4.543, 18.232], [3.312, 9.528, 21.711], [4.43, 7.779, 22.0], [5.794, 0.776, 23.473], [9.23, 4.875, 14.622], [3.311, 6.033, 21.712], [4.427, 0.778, 21.998], [8.891, 6.25, 17.014], [6.549, 10.293, 18.032], [7.093, 9.522, 23.101], [3.312, 2.53, 21.71], [0.255, 2.467, 14.198], [8.562, 6.025, 21.712], [5.839, 2.522, 21.514], [8.237, 0.772, 23.523], [0.67, 0.684, 17.647], [5.356, 6.097, 19.312], [1.844, 9.526, 23.105], [5.197, 3.945, 16.322], [2.988, 4.28, 23.524], [7.416, 4.132, 16.463], [2.125, 2.666, 18.821], [8.237, 4.271, 23.522], [4.427, 4.281, 21.998], [8.242, 7.774, 23.529], [7.09, 2.521, 23.099], [2.49, 5.797, 16.381], [4.206, 9.337, 17.214], [2.908, 9.376, 15.03], [1.842, 2.528, 23.1], [7.005, 1.564, 17.406], [0.546, 4.279, 23.474], [8.564, 9.522, 21.711], [0.548, 9.564, 19.256], [10.056, 4.434, 19.662], [9.681, 7.774, 22.003], [9.677, 4.273, 21.999], [0.593, 9.517, 21.521], [7.092, 6.023, 23.101], [1.143, 8.616, 17.351], [4.752, 9.406, 19.154], [2.994, 7.781, 23.531], [0.179, 2.262, 18.812], [4.115, 7.663, 19.914], [0.708, 6.831, 15.533], [6.282, 7.898, 18.863], [5.84, 9.52, 21.517], [5.8, 7.774, 23.474], [2.282, 10.144, 16.884], [8.357, 2.487, 18.517], [5.796, 4.277, 23.472], [1.842, 6.029, 23.104], [4.567, 0.782, 19.894], [0.589, 2.522, 21.516], [4.317, 4.428, 19.949], [9.314, 2.985, 15.43], [5.84, 6.024, 21.516], [3.245, 3.848, 15.816], [0.59, 6.022, 21.518], [2.52, 9.936, 18.993], [4.607, 5.435, 17.475], [2.988, 0.78, 23.523], [8.561, 2.521, 21.708], [6.973, 6.787, 13.39], [0.55, 7.773, 23.479], [0.546, 0.778, 23.474], [2.334, 1.366, 15.3], [7.554, 6.063, 15.381], [1.65, 5.91, 18.165], [9.678, 0.773, 21.999], [3.713, 6.928, 15.44], [5.476, 1.897, 15.62], [5.91, 4.869, 14.641], [5.905, 0.907, 14.039], [1.28, 4.755, 14.893], [0.638, 6.034, 19.63], [9.265, 7.188, 14.163], [5.347, 2.689, 17.953], [4.672, 8.45, 15.613], [10.007, 0.677, 19.886], [4.222, 0.984, 13.184], [2.689, 10.643, 13.802], [-0.271, 3.402, 17.068], [6.215, 5.11, 12.857], [10.15, 7.673, 16.83], [9.069, 8.994, 17.435], [7.321, 8.62, 17.561], [6.532, 7.621, 16.125], [5.806, 9.692, 14.706], [7.078, 5.176, 19.181], [2.08, 3.041, 14.338]]}, "run_times": ["melt and quench of 2 cells with the learned potential PET-MAD, 64 runs (165 atoms): 2,039 to 6,008 s each on 4 vCPUs (AMD EPYC, Intel Xeon).", "r²SCAN relaxation, 128 runs (165 atoms): 120 to 684 s each on 16 vCPUs (AMD EPYC, Intel Xeon).", "HSE06 single point, 4 runs (165 atoms): 611 to 783 s each on 16 vCPUs (AMD EPYC)."]}